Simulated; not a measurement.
{"formula": "Ba2CaS3", "space_group": "Immm", "property": "core-level shift in X-ray photoemission", "of": {"line": "Ca 2p", "reference": "calcium, in space group 225"}, "method": {"name": "r²SCAN without spin–orbit coupling, with a core electron taken out of one atom in a supercell of 48 atoms, and the valence electrons relaxed (ΔSCF). Our own script subtracts the reference crystal's result", "program": "VASP 6.6.1, with our DFT code and pydefect 0.10.1 for a charged supercell's images", "known_error": "In our tests on 31 lines of mostly covalent crystals with a gap and no oxygen or halogen, it missed the measured shifts by 0.3 eV on average, usually too high, and by about 0.9 in diamond, AlN and ZnS, while in ionic oxides most shifts were about 1 eV too high."}, "notes": ["The hole leaves the supercell charged. The screening part includes a correction of +0.40 eV for its periodic images, with the electrons' permittivity of 4.5 that our DFT code gives in r²SCAN.", "Counted from the valence band's top, as the known error's measurements of such crystals are too, a shift tells as much of that top as of the atom's charge. Counted from the Fermi level, as most spectra are, the line would lie higher by up to that top's real distance from the conduction band. The top is r²SCAN's, whose error differs between kinds of state, so a small shift between two crystals with unlike tops may be the functional's.", "A positive shift is a higher binding energy than the reference's. The initial-state part is from the level's depth in the ground state, and the screening part is positive where the hole is screened less well than in the reference. Satellites, vibrations and surfaces are left out.", "The level's depth is from the crystal's own cell, and the screening part from two runs of the supercell with the same settings, with the hole and without. There the hole's atom is a species of its own, and the others may have softer PAW files.", "The reference was calculated at its measured structure.", "The remaining notes are on the crystal's structure and ground state.", "The gap in r²SCAN+rVV10 is typically 20 to 30% too narrow, by our tests."], "structure": {"cell": {"a": 4.321, "b": 6.219, "c": 13.119}, "sites": [["Ba", "4i", 0, 0, 0.3318], ["Ca", "2a", 0, 0, 0], ["S", "2d", 0.5, 0, 0.5], ["S", "4j", 0.5, 0, 0.1497]], "relaxed_in": "r²SCAN+rVV10", "starting_structure": "a calculated one from the Alexandria database"}, "values": {"binding_energy_from_the_valence_band_top_eV": 345.34, "binding_energy_shift_eV": -0.86, "initial_state_part_eV": -2.68, "screening_part_eV": 1.82, "counted_from": "the valence band's top", "reference_counted_from": "the Fermi level"}, "ground_state": {"method": "r²SCAN+rVV10", "program": "our DFT code", "energy_above_hull_meV_per_atom": 62, "magnetic_order": "none"}, "run_times": {"this_property": ["Our DFT code, r²SCAN DFPT permittivity and Born charges with their ground state (6 atoms, 120 k-points, further k-points of its own for the field's response): 7 s on 16 vCPUs (AMD EPYC).", "pydefect, image-charge correction: 2 s on 4 vCPUs (AMD EPYC).", "Its runs, timed or not, include those on its reference."]}}